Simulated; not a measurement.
{"formula": "MgCoBO4", "space_group": "Pnma", "property": "point defect", "of": {"defect": "F on O's site", "site": ["O", "8d", 0.1501, 0.5398, 0.2782]}, "method": {"name": "r²SCAN supercell at one k-point, searched from several starting structures in PBEsol, corrected for its size, and set against HSE06's band edges", "program": "VASP 6.6.1, with our DFT code for the band edges and the permittivity, and pydefect 0.10.1 for the correction"}, "notes": ["Only the nearest neighbours are listed, so longer bonds may be left out. The host's Co may turn high-spin beside a defect, which wasn't sought, so lower states may have been missed. HSE06 may make the gap of a non-magnetic compound of Co far too wide, as it does pyrite's by over 1 eV, so levels may lie nearer one edge or both than is given. The edges' error also passes into the formation energies of charged states, and of those with a shallow or localised carrier.", "The remaining notes are on the crystal's structure and ground state.", "The gap in r²SCAN is typically 20 to 30% too narrow, by our tests."], "caution": "Some of these results are doubtful; see the notes after them.", "structure": {"cell": {"a": 9.837, "b": 5.682, "c": 4.319}, "sites": [["Mg", "4c", 0.2264, 0.25, 0.4898], ["Co", "4a", 0, 0, 0], ["B", "4c", 0.414, 0.25, 0.9151], ["O", "4c", 0.0532, 0.25, 0.7426], ["O", "4c", 0.4173, 0.25, 0.2526], ["O", "8d", 0.1501, 0.5398, 0.2782]], "relaxed_in": "r²SCAN", "starting_structure": "a guess, made by putting other elements into another crystal's structure, and relaxing or resizing it with learned potentials"}, "values": {"host_band_gap_eV": 4.4, "stable_charges": [1, 0], "transition_levels": [{"charges": "+1/0", "above_valence_band_eV": 2.9, "below_conduction_band_eV": 1.5}], "formation_energy_with_fermi_level_at_valence_band_top_eV": {"+1": -1.26, "0": 1.64}, "formation_energy_with_fermi_level_in_mid_gap_eV": 0.94, "growth_for_these_energies": {"favours_the_defect": "most", "chemical_potentials_from_elements_at_0_K_eV": {"F": -3.41, "O": -1.48}, "in_equilibrium_with": ["solid Mg₂B₂O₅ from the Materials Project", "solid Co₃O₄ from the Materials Project", "solid Mg₃B₇O₁₃F (structure by analogy)", "solid Mg₃(BO₃)F₃ from the Materials Project"]}, "unpaired_electrons": {"+1": 0, "0": 1}, "capture_of_a_carrier": {"charge_before": 0, "captures": "hole", "zero_phonon_line_eV": 2.9, "relaxation_energy_eV": 0.96, "mean_phonon_energy_meV": 69, "huang_rhys_factor": 13.8, "classical_barrier_to_nonradiative_capture_eV": 0.99, "emission_peak_if_radiative_eV": 1.95, "emission_width_at_300_K_eV": 0.65}}, "ground_state": {"method": "r²SCAN", "program": "our DFT code", "energy_above_hull_meV_per_atom": 0, "magnetic_order": "none"}, "notes_on_the_results": {"notes": ["Charges from +1 to −1 were calculated, in a supercell of 112 atoms whose images lie 10.3 Å apart. There, at one mean-value k-point, away from Γ, VASP relaxed eleven defect structures with PBEsol, and then, with r²SCAN, the best at each charge that the defect held. A relaxation stops, often at its first step in the second functional, once it is predicted to gain under 4 meV more in the first or 8 meV in the second, and that gain is counted. One that runs out of steps may have up to 50 meV left. The size correction (after Kumagai and Oba) uses a static permittivity of 6.6 to 9.0 by axis. Of three sites it is on the one that is lowest at a charge of +1, by 0.34 and 0.88 eV in PBEsol. Its other charges were started only there, and on another site its levels may differ.", "Aligned by the mean electrostatic potential, HSE06's valence-band top lies 1.58 eV below r²SCAN's, and its conduction-band bottom 0.76 eV above r²SCAN's, whose gap is 2.07 eV with the supercell's settings. Unless it is said below, a deep level stays put while those edges move, so its depth changes by that edge's shift.", "At a charge of +1, it has 1 Co at 1.94 Å, 2 Mg at 1.99 to 2.11 Å and 1 B at 2.20 Å, where O had 1 B at 1.47 Å, 1 Co at 1.92 Å and 2 Mg at 2.03 to 2.11 Å, and lies 0.3 Å off the site. At a charge of 0, with one unpaired electron and 82% of the atoms' spin on one Co, it has 2 Mg at 1.93 to 2.02 Å, 1 Co at 2.12 Å and 1 B at 2.16 Å, where O had 1 B at 1.47 Å, 1 Co at 1.92 Å and 2 Mg at 2.03 to 2.11 Å, and lies 0.3 Å off the site.", "At a charge of 0 the defect can capture a hole from the valence-band top, which frees 2.90 eV. The atoms then move, by 1.5 amu^½ Å in mass-weighted distance, and give 0.96 eV to phonons, so the emission peaks at 1.95 eV. Of that relaxation, 0.21 eV is the correction for the cell's size, mostly for the ions' polarisation beyond it. The motion and its forces are only those within the cell. By the forces that set off that motion, the phonons' mean energy is 69 meV, and so the Huang–Rhys factor is 14. That makes the band 0.61 eV wide at half its height in the cold, and 0.65 eV at 300 K. The two states' parabolas cross 0.99 eV up, which is the classical barrier to capture without light. Any error in HSE06's gap passes into these energies. Stiff modes rule the phonons' mean energy, so the Huang–Rhys factor is a lower bound. The hole is taken from its band's edge, though by this method it first traps itself in this crystal, by 0.47 eV, which would lower the zero-phonon line by as much. In our tests in GaN, this method's emission peaks were 0.15 to 0.9 eV too low.", "At a charge of −1 the extra electrons spread widely from each of the search's usual starting structures that settled in PBEsol, whose conduction band lies too low. So three distorted starting structures were relaxed again at a k-point where that band lies 0.16 eV higher. None gave a settled structure with those electrons localised in the gap. A DX centre isn't ruled out.", "With the Fermi level at the valence-band top, the formation energy is 7.56 eV at a charge of −1. By these runs that charge is never stable, and in a larger cell the defect may not keep it.", "F₂ and O₂ are taken as no richer than at 1000 K and 1 bar, and all else is at 0 K. With the Fermi level less than 1.26 eV above the valence-band top its energy is below zero, so it would form until it had pushed the Fermi level back. The supercell's shape and volume were held, and the strain around this F reaches its images, so the formation energies may be too high or too low."], "on_the_method": {"known_error": "Twenty donors' levels were 0.15 eV from measured ones on average, but the seven deeper than 0.1 eV were 0.4 off and the worst 1.4; formation energies were 0.5 eV off for Schottky and Frenkel pairs, nearly all in halides, and a like calculation of neutral oxygen vacancies was 0.8 eV off."}}, "run_times": {"this_property": ["Our DFT code, r²SCAN single point (28 atoms, 40 k-points): 10 s on 4 vCPUs (Intel Xeon).", "Our DFT code, HSE06 single point with band energies (28 atoms, 48 k-points, bands at 2 k-points): 2.0 min on 16 vCPUs (Intel Xeon).", "Our DFT code, r²SCAN single point with band energies (28 atoms, 105 k-points, bands at 4 k-points): 15 s on 4 vCPUs (Intel Xeon).", "Our DFT code, r²SCAN DFPT Γ-point phonons, permittivity and Born charges with their ground state (28 atoms, 60 k-points, further k-points of its own for the field's response): 1.7 min on 16 vCPUs (Intel Xeon).", "pydefect, finite-size charge corrections, 13 runs: 1 to 3 s each on 4 vCPUs (AMD EPYC), summing to 32 s.", "Its runs, timed or not, include those on the perfect crystal, and any on an element, but not those behind its hull of competing phases."]}}